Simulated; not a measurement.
{"formula": "Eu2Ni2Al3", "space_group": "C2/m", "property": "orbital make-up of the electronic states", "method": {"name": "r²SCAN, with Löwdin's projections of the states", "program": "our DFT code", "known_error": "In our tests on 61 crystals, our DFT code and VASP agreed within 0.05 eV on a centre and 1 point on a share nine times in ten, but another choice of orbitals often changes a share by 10 to 60% of itself, and typically moves a centre by 0.1 eV, or by 0.3 for an early metal's d and 0.7 for a metal's p."}, "notes": ["Our DFT code projects the states on free atoms' orbitals, made orthogonal by Löwdin's method, and our own script averages over energy, so counts and shares are approximate.", "A shell's centre is the mean energy of the middle 80% of its filled states, over all its element's atoms, and its marks are the means around their 10% and 90% points. Its count includes its share of the bonds, so a formally empty shell has one too.", "Energies are from the Fermi level, and states are counted down to −12 eV, or −17 for Eu 5d and Al 3p. A shell may have gaps between its marks, so its centre is a mean and needn't be a level. Weight in a distant band can pull a mark far out, and the centre too.", "Densities of states are of both spins, and are converged to about 5%, except beside narrow peaks and in dips. Those at the Fermi level are averaged over about 0.1 eV, so beside a steep edge they take in its tail.", "The rest of the states lies in shells that aren't named, such as most elements' outer s, or in no orbital, as between the atoms. Most metals' empty p shells aren't projected on, so their neighbours' counts and shares take in part of that weight.", "The d shell of Eu is wide enough to take in part of the neighbours' states, so its weight in the filled states and at the Fermi level can be too high.", "These states are calculated without spin–orbit coupling, which would split Eu 4f.", "The remaining notes are on the crystal's structure and ground state.", "r²SCAN puts Eu's filled 4f levels too high, which narrows the gap of a compound of divalent Eu or closes it, and its volume can be 5% too small.", "r²SCAN can choose the wrong magnetic order in a metal."], "values": {"filled_shells": {"Eu 5d": {"electrons_per_atom": 1.8, "centre_eV": -2.3, "lower_mark_eV": -6.1, "upper_mark_eV": -0.3}, "Eu 4f": {"electrons_per_atom": 6.8, "centre_eV": -0.41, "lower_mark_eV": -0.6, "upper_mark_eV": -0.3}, "Ni 3d": {"electrons_per_atom": 8.9, "centre_eV": -1.98, "lower_mark_eV": -3.0, "upper_mark_eV": -1.1}, "Al 3p": {"electrons_per_atom": 2.2, "centre_eV": -2.82, "lower_mark_eV": -6.2, "upper_mark_eV": -0.5}}, "states_at_the_fermi_level_per_eV_per_atom": 0.74, "mean_states_per_eV_per_atom_in_ranges_from_the_fermi_level": {"−1.5 to 0 eV": 1.95, "−0.3 to 0 eV": 1.49, "0 to 0.3 eV": 0.67, "0 to 1.5 eV": 0.54}, "shares_at_the_fermi_level_percent": {"Eu 4f": 25, "Al 3p": 25, "Eu 5d": 23, "Ni 3d": 19, "the rest": 8}, "states_at_the_fermi_level_per_eV_per_atom_of_its_element": {"Eu 5d": 0.59, "Eu 4f": 0.66, "Ni 3d": 0.49, "Al 3p": 0.42}}, "structure": {"cell": {"a": 10.802, "b": 4.067, "c": 7.203, "beta": 121.01}, "sites": [["Eu", "4i", 0.3626, 0, 0.2279], ["Ni", "4i", 0.3799, 0, 0.7944], ["Al", "2a", 0, 0, 0], ["Al", "4i", 0.1561, 0, 0.4355]], "relaxed_in": "r²SCAN", "starting_structure": "a calculated one from the Alexandria database"}, "ground_state": {"method": "r²SCAN", "program": "our DFT code", "energy_above_hull_meV_per_atom": 41, "magnetic_order": "ferromagnetic"}, "notes_on_the_results": {"notes": ["Within 1.5 eV of the Fermi level the density of states, per eV and atom and averaged over about 0.1 eV, is highest (6.41) at −0.40 eV. It stays above half of that from −0.58 to −0.28 eV. Within 1.5 eV of the Fermi level it is lowest (0.35) at the upper end of that range."]}, "run_times": {"this_property": ["Our DFT code, r²SCAN single point with density of states (7 atoms, 10×10×10 k-mesh, 19×19×19 k-mesh for the density of states, spin-polarised): 10 min on 16 vCPUs (Intel Xeon)."]}}